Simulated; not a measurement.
{"formula": "Hf2ON2", "space_group": "P1", "property": "spin–orbit splittings at the band edges", "method": {"name": "r²SCAN with spin–orbit coupling", "program": "dft", "known_error": "In our tests on 11 semiconductors with no atom heavier than tellurium, r²SCAN's split-off energies were typically 5% under the measured ones (in Carrier and Wei, arXiv:cond-mat/0403409), while its gaps are usually too narrow, and its spin splittings have had only one test against measurement (Sakano et al., arXiv:1205.3005)."}, "notes": ["The bands, and so the gap, were made self-consistent with spin–orbit coupling, with no atom moved.", "Coordinates of k are in the reciprocal axes of the conventional cell.", "The remaining notes are on the crystal's structure and ground state.", "The gap in r²SCAN is typically 20 to 30% too narrow, by our tests."], "structure": {"cell": {"a": 8.701, "b": 8.704, "c": 8.708, "alpha": 109.4, "beta": 109.61, "gamma": 109.39}, "sites": [["Hf", "1a", 0, 0, 0], ["Hf", "1a", 0.0002, 0.494, 0.4993], ["Hf", "1a", 0.0345, 0.2881, 0.8212], ["Hf", "1a", 0.2216, 0.2517, 0.5469], ["Hf", "1a", 0.2441, 0.0434, 0.7881], ["Hf", "1a", 0.2506, 0.5458, 0.2971], ["Hf", "1a", 0.2866, 0.8199, 0.0444], ["Hf", "1a", 0.4689, 0.7771, 0.7445], ["Hf", "1a", 0.4992, 0.0698, 0.5712], ["Hf", "1a", 0.4995, 0.5714, 0.0774], ["Hf", "1a", 0.528, 0.2713, 0.3159], ["Hf", "1a", 0.7201, 0.759, 0.5461], ["Hf", "1a", 0.7373, 0.5225, 0.7868], ["Hf", "1a", 0.7524, 0.0432, 0.3021], ["Hf", "1a", 0.784, 0.328, 0.0431], ["Hf", "1a", 0.961, 0.7828, 0.26], ["O", "1a", 0.015, 0.2602, 0.0701], ["O", "1a", 0.0249, 0.7662, 0.0313], ["O", "1a", 0.2041, 0.7599, 0.7583], ["O", "1a", 0.4802, 0.4883, 0.2787], ["O", "1a", 0.5179, 0.7951, 0.014], ["O", "1a", 0.5196, 0.0628, 0.8367], ["O", "1a", 0.8026, 0.5532, 0.5655], ["O", "1a", 0.9862, 0.0443, 0.2508], ["N", "1a", 0.0223, 0.5778, 0.297], ["N", "1a", 0.2146, 0.9884, 0.5176], ["N", "1a", 0.2381, 0.5702, 0.0533], ["N", "1a", 0.262, 0.5026, 0.5294], ["N", "1a", 0.2814, 0.0784, 0.0617], ["N", "1a", 0.3012, 0.3086, 0.827], ["N", "1a", 0.4801, 0.3105, 0.5484], ["N", "1a", 0.4905, 0.8065, 0.5173], ["N", "1a", 0.5101, 0.0176, 0.3211], ["N", "1a", 0.7026, 0.5232, 0.0144], ["N", "1a", 0.7174, 0.7723, 0.8064], ["N", "1a", 0.7371, 0.2601, 0.2428], ["N", "1a", 0.7603, 0.8073, 0.334], ["N", "1a", 0.7829, 0.2935, 0.7826], ["N", "1a", 0.9773, 0.0034, 0.747], ["N", "1a", 0.9768, 0.2714, 0.5607]], "relaxed_in": "r²SCAN", "starting_structure": "a calculated one from the Materials Project"}, "values": {"r²SCAN_gap_without_the_coupling_eV": 2.29, "r²SCAN_gap_with_the_coupling_eV": 2.28, "valence_top_at": "near k = (0.25, 0.42, −0.38)", "conduction_bottom_at": "Γ", "valence_spin_splitting_meV": 12, "conduction_spin_splitting_meV": 0, "conduction_spin_splitting_coefficient_α_eV_Å": 0.08}, "ground_state": {"method": "r²SCAN", "program": "dft", "energy_above_hull_meV_per_atom": 0, "magnetic_order": "none"}, "notes_on_the_results": {"notes": ["Without the coupling, neither edge is a threefold level that lies clear of the other bands, so no split-off energy is given.", "Spins at the valence edge: the band's two branches lie 12 meV apart, with their spins roughly along [1 1 0]. The edge is a valley away from the k-points at which time reversal makes them meet, so it has no linear coefficient. Of such points the band comes nearest to the edge at the zone-boundary point k = (−0.5, 0.5, 0.5), 49 meV lower, near which its branches part by 2αk, with α of 0.07 eV Å roughly along [2 −3 −1], 0.06 roughly along [1 2 −3], and next to nothing at right angles to both.", "Spins at the conduction edge: the band's two branches lie within 1 meV of each other. Near Γ they part by 2αk, with a linear coefficient α of 0.08 eV Å roughly along [2 2 1], under 0.05 roughly along [1 −1 1], and next to nothing at right angles to both. The spins mix Rashba's pattern with Dresselhaus's. Their component along any one axis makes up at most 80% of their squared length, with each direction of k weighted by its splitting squared. Rashba's pattern makes up 74% of the spins' squared length, with the same weights."]}, "run_times": {"this_property": ["r²SCAN+SOC single point with band energies (40 atoms, 3×3×3 k-mesh, with a search for the band edges over many further k-points): 7.6 min on 16 vCPUs (AMD EPYC)."]}}